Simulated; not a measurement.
{"formula": "C17H12Mn2O5", "space_group": "Pmn2_1", "property": "refractive index and optical absorption", "method": {"name": "r²SCAN+rVV10 by independent particles, moved to HSE06's gap, without excitons, local fields, phonons or spin–orbit coupling", "program": "dft", "known_error": "In our tests on three crystals of molecules or rare-gas atoms the refractive index was 6 to 9% too high, partly because their relaxed cells are denser than the measured ones."}, "notes": ["The onsets rest on HSE06's gap, which is too narrow in such crystals, and leave out excitons, which lower a real edge and so take back much of that error, or reverse it. In our two tests, that gap lay 0.3 and 0.4 eV above the measured edge of absorption.", "The remaining notes are on the crystal's structure and ground state.", "In a crystal of molecules, the gap in r²SCAN+rVV10 was typically 35 to 45% narrower than by G₀W₀ in our tests."], "structure": {"cell": {"a": 12.666, "b": 6.871, "c": 8.159}, "sites": [["Mn", "2a", 0, 0.0064, -0.0041], ["Mn", "2a", 0, 0.8323, 0.3243], ["H", "4b", 0.097, 0.5215, 0.5165], ["H", "4b", 0.1, 0.8227, 0.7232], ["H", "4b", 0.1932, 0.7684, 0.9834], ["H", "4b", 0.2307, 0.4793, 0.6861], ["H", "4b", 0.2594, 0.5887, 0.3938], ["H", "4b", 0.2595, 0.7685, 0.2395], ["C", "2a", 0, 0.1855, 0.8409], ["C", "4b", 0.056, 0.7844, 0.8321], ["C", "4b", 0.0554, 0.5571, 0.4047], ["C", "4b", 0.0573, 0.6605, 0.1204], ["C", "4b", 0.0932, 0.9786, 0.4253], ["C", "4b", 0.1069, 0.1269, 0.0957], ["C", "4b", 0.1084, 0.7503, 0.9802], ["C", "4b", 0.114, 0.6065, 0.2622], ["C", "4b", 0.2319, 0.6226, 0.2706], ["O", "2a", 0, 0.3135, 0.7488], ["O", "4b", 0.1514, 0.0762, 0.4989], ["O", "4b", 0.181, 0.2024, 0.1482]], "relaxed_in": "r²SCAN+rVV10", "starting_structure": "a measured one from the Crystallography Open Database"}, "values": {"refractive_index_at_long_wavelengths": 1.99, "electronic_permittivity": 3.98, "refractive_index_at_589_nm": 2.1, "refractive_index_at_589_nm_by_polarisation": {"along a": 2.02, "along b": 2.1, "along c": 2.17}, "birefringence_at_long_wavelengths": 0.074, "birefringence_at_589_nm": 0.144, "abbe_number": 11, "onset_of_direct_absorption_at_1_per_μm_eV": 3.29, "onset_above_band_gap_eV": 0.09, "onset_of_direct_absorption_at_10_per_μm_eV": 3.4, "direct_absorption_at_589_nm_per_μm": 0, "efficiency_of_an_ideal_solar_cell_0.5_μm_thick_by_direct_absorption_percent": 2.4}, "ground_state": {"method": "r²SCAN+rVV10", "program": "dft", "energy_above_hull_meV_per_atom": 300, "magnetic_order": "none"}, "notes_on_the_results": {"notes": ["Every transition is moved up by 0.79 eV, which makes the least direct gap 3.21 eV, as in HSE06. That is also its band gap.", "The transition across r²SCAN+rVV10's least direct gap, at Γ, is forbidden or nearly so: its Kane energy 2|p|²/m is under 0.01 eV. The first transition at that point whose mean Kane energy is 1 eV or more lies 0.22 eV higher.", "Some polarisation reaches 1 per μm at 3.28 eV, and at 3.44 eV all of them do, a spread of 0.15 eV. By axis, it is first reached at 3.44 eV along a, 3.29 eV along b and 3.28 eV along c.", "Up to 10 eV, the mean ε₂, smoothed by 0.1 eV, has 8 peaks, of which the lowest in energy and the most prominent are 4.1 at 3.5 eV, 5.9 at 5.5 eV, 5.8 at 6.2 eV and 4.7 at 7.2 eV.", "The remaining notes are on the crystal's structure and ground state.", "Its volume ends 7% smaller than in the measured structure from which it began. The calculation leaves out thermal and zero-point expansion."]}, "run_times": {"this_property": ["HSE06 single point with band energies (72 atoms, 18 k-points, bands at 7 k-points): 2.1 min on 32 vCPUs (Intel Xeon).", "r²SCAN+rVV10 single point with independent-particle optics (72 atoms, 24 k-points, 333 bands, k·p interpolation between the k-points): 78 s on 16 vCPUs (Intel Xeon).", "r²SCAN+rVV10 single point with independent-particle optics (72 atoms, 24 k-points, 1 k-point for the optics, 113 empty bands): 72 s on 16 vCPUs (Intel Xeon).", "Together these used 1.8 vCPU-hours."]}}